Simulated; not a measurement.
{"formula": "Sr3ScBi3", "space_group": "C2/m", "property": "effective masses", "method": {"name": "r²SCAN+rVV10 without spin–orbit coupling or phonons, as the bare bands' conductivity masses, averaged over each edge's carriers at 300 K", "program": "The DFT code and BoltzTraP2 26.3.1", "known_error": "Without spin–orbit coupling, masses in compounds of Tl, Pb, Bi, Po or At can be far off, and in our tests on two lead chalcogenides were about four times the measured ones or more."}, "notes": ["A carrier's mass is the harmonic mean over directions.", "The distance to the next band is the least at one k-point, among the states within 0.1 eV of the edge.", "Spin–orbit coupling on its heavy atoms can change the masses markedly.", "Coordinates of k are in the reciprocal axes of the conventional cell.", "The remaining notes are on the crystal's structure and ground state.", "Without spin–orbit coupling, the gap in r²SCAN+rVV10 of a compound of Pb, Bi or Po can be far wider than the real one, as it is in PbTe and Bi₂Te₃.", "With spin–orbit coupling a gap in r²SCAN+rVV10 is usually too narrow, so it needn't be nearer the real one than the gap without."], "caution": "Some of these results are doubtful; see the notes after them.", "structure": {"cell": {"a": 9.334, "b": 14.138, "c": 8.293, "beta": 98.24}, "sites": [["Sr", "4g", 0, 0.1659, 0], ["Sr", "4h", 0, 0.2266, 0.5], ["Sr", "4i", 0.3996, 0, 0.1528], ["Sc", "4i", 0.1886, 0, 0.6423], ["Bi", "4i", 0.1041, 0, 0.2947], ["Bi", "8j", 0.1803, 0.335, 0.215]], "relaxed_in": "r²SCAN+rVV10", "starting_structure": "a calculated one from the Alexandria database"}, "values": {"electron_mass_mₑ": 0.97, "electron_masses_by_direction_mₑ": {"at 4° from [10−1]": 0.53, "at 11° from [101]": 1.1, "along b": 3.6}, "electron_density_of_states_mass_mₑ": 1.2, "effective_density_of_conduction_states_at_300_K_per_cm3": 3.3e+19, "conduction_bottom_at": "zone-boundary point k = (0, 1, 0.5)", "distance_to_the_next_conduction_band_eV": 0.35, "hole_mass_mₑ": 0.61, "hole_masses_by_direction_mₑ": {"along b": 0.37, "at 12° from a": 0.69, "at 12° from the normal to the ab plane": 1.3}, "hole_density_of_states_mass_mₑ": 0.66, "effective_density_of_valence_states_at_300_K_per_cm3": 1.3e+19, "valence_top_at": "zone-boundary point k = (0, 1, 0)", "distance_to_the_next_valence_band_eV": 0.2}, "ground_state": {"method": "r²SCAN+rVV10", "program": "dft", "energy_above_hull_meV_per_atom": 66, "magnetic_order": "none"}, "notes_on_the_results": {"notes": ["HSE06 puts the conduction bottom at Γ, so the electrons' masses may differ from these."]}, "run_times": {"this_property": ["r²SCAN+rVV10 single point with band energies, 5 runs (14 atoms, 48 k-points): from 14 s (bands at 39 k-points) to 48 s (bands at 320 k-points) on 16 vCPUs, summing to 2.8 min.", "BoltzTraP2, band interpolation and Boltzmann transport (14 atoms, 4 bands, 537 irreducible k-points): 4 s on 4 vCPUs (Intel Xeon).", "Together these used 45 vCPU-minutes."]}}